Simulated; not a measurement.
{"formula": "PuO2(IO3)2", "space_group": "P2_1/c", "property": "effective masses", "method": {"name": "r²SCAN+rVV10 without spin–orbit coupling or phonons, as the bare bands' conductivity masses, averaged over each edge's carriers at 300 K", "program": "The DFT code and BoltzTraP2 26.3.1"}, "notes": ["A carrier's mass is the harmonic mean over directions.", "The distance to the next band is the least at one k-point, among the states within 0.1 eV of the edge.", "A density-of-states mass is that of one band with both spins which would hold as many carriers.", "The moments are held in their order, which a real crystal may have lost at 300 K. Another order, even of nearly the same energy, can halve or double a heavy mass.", "Values are capped at 50 mₑ. A heavier mass is only rough, and the interpolation's noise can make it far too light.", "In reality an actinide's 5f bands are much changed by spin–orbit coupling and by correlation, which are left out, so the figures for any edge that is made of them are only a rough guide.", "Coordinates of k are in the reciprocal axes of the conventional cell.", "The remaining notes are on the crystal's structure and ground state.", "A partly filled 5f shell has several states in r²SCAN, and a calculation can end in one that is up to 0.1 eV per atom above the lowest, with another gap and another ranking of the magnetic orders.", "r²SCAN puts the filled 5f levels of plutonium too high and the empty ones too low, so the real gap may be much wider than r²SCAN's, as it was by 1.5 to 2 eV in our tests of three dioxides.", "r²SCAN+rVV10 can choose the wrong magnetic order, or give one to a crystal that really has none."], "caution": "Some of these results are doubtful; see the notes after them.", "values": {"electron_mass_mₑ": 25, "electron_masses_by_direction_mₑ": {"along a": 8.7, "normal to the ab plane": "over 50", "along b": "over 50"}, "electron_density_of_states_mass_mₑ": 13, "effective_density_of_conduction_states_at_300_K_per_cm3": 1.2e+21, "conduction_bottom_at": "zone-boundary point k = (0, 0, 0.5)", "distance_to_the_next_conduction_band_of_its_spin_eV": 0.0, "distance_to_the_conduction_bottom_of_the_other_spin_eV": 0.37, "hole_mass_mₑ": 8.4, "hole_masses_by_direction_mₑ": {"at 7° from a": 6.1, "along b": 6.1, "at 7° from the normal to the ab plane": 36}, "hole_density_of_states_mass_mₑ": 5.6, "effective_density_of_valence_states_at_300_K_per_cm3": 3.3e+20, "valence_top_at": "zone-boundary point k = (0.5, 0, 0)", "distance_to_the_next_valence_band_of_its_spin_eV": 0.0, "distance_to_the_valence_top_of_the_other_spin_eV": 0.24}, "structure": {"cell": {"a": 4.203, "b": 16.929, "c": 5.49, "beta": 118.68}, "sites": [["Pu", "2a", 0, 0, 0], ["I", "4e", 0.4131, 0.1635, 0.7509], ["O", "4e", 0.1533, 0.6328, 0.7255], ["O", "4e", 0.1839, 0.0499, 0.3177], ["O", "4e", 0.4262, 0.0643, 0.9002], ["O", "4e", 0.4133, 0.7189, 0.4314]], "relaxed_in": "r²SCAN+rVV10", "starting_structure": "a guess, made by putting other elements into another crystal's structure, and relaxing or resizing it with learned potentials"}, "ground_state": {"method": "r²SCAN+rVV10", "program": "dft", "energy_above_hull_meV_per_atom": 0, "magnetic_order": "ferromagnetic", "kind_of_order_is_decided_in_this_method": false}, "notes_on_the_results": {"notes": ["Electrons, whose edge lies at the zone-boundary point k = (0, 0, 0.5): 8.71 mₑ along a, 320 normal to the ab plane and 850 along b, with a harmonic mean of 25.2. Their density-of-states mass, that of one band with both spins which would hold as many carriers as all their valleys do, is 13.0 mₑ. Two bands of one spin meet at the edge, to within 5 meV. The other spin's edge lies about 0.37 eV higher.", "HSE06 puts the valence top near k = (0.4, 0, 0), so the holes' masses may differ from these.", "The gap of these bands, 1.44 eV, is well under HSE06's, 3.08, so their edges may be other states than the real ones, or have other shapes.", "The remaining notes are on the crystal's structure and ground state.", "The ground state's moments on plutonium are the spins alone, without the orbital moments that spin–orbit coupling brings. The real moments on plutonium, and their order, may be quite different, or they may vanish.", "The magnetic order is undecided, since the lowest states are too close to rank with confidence."], "on_the_method": {"known_error": "We have no test on magnets or on bands as narrow as its electrons' and holes', whose masses depend strongly on the functional, and whose real carriers often hop as small polarons."}}, "run_times": {"this_property": ["r²SCAN+rVV10 single point with band energies, 7 runs (22 atoms, 140 k-points, spin-polarised): from 3.0 min (bands at 2 k-points) to 6.8 min (bands at 320 k-points) on 16 vCPUs (Intel Xeon), summing to 29 min.", "BoltzTraP2, band interpolation and Boltzmann transport (22 atoms, 16 bands, 541 irreducible k-points): 23 s on 4 vCPUs (Intel Xeon).", "Together these used 7.9 vCPU-hours."]}}